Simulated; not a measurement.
{"formula": "InSn(BF4)F2", "space_group": "C2", "property": "spin–orbit splittings at the band edges", "method": {"name": "r²SCAN with spin–orbit coupling", "program": "dft", "known_error": "In our tests on 11 semiconductors with no atom heavier than tellurium, r²SCAN's split-off energies were typically 5% under the measured ones (in Carrier and Wei, arXiv:cond-mat/0403409), while its gaps are usually too narrow, and its spin splittings have had only one test against measurement (Sakano et al., arXiv:1205.3005)."}, "notes": ["The bands, and so the gap, were made self-consistent with spin–orbit coupling, with no atom moved.", "Coordinates of k are in the reciprocal axes of the conventional cell.", "The remaining notes are on the crystal's structure and ground state.", "The gap of a halide in r²SCAN+rVV10 is typically 25 to 35% too narrow, by our tests."], "caution": "The crystal's structure or ground state is in some doubt; see the notes after the results.", "values": {"r²SCAN_gap_without_the_coupling_eV": 3.2, "r²SCAN_gap_with_the_coupling_eV": 3.17, "valence_top_at": "Γ", "conduction_bottom_at": "near k = (0.51, 0, −0.57)", "valence_spin_splitting_meV": 0, "valence_spin_splitting_coefficient_α_eV_Å": "under 0.05", "conduction_spin_splitting_meV": 37}, "structure": {"cell": {"a": 6.733, "b": 13.036, "c": 5.359, "beta": 132.34}, "sites": [["In", "2a", 0, 0, 0], ["Sn", "2b", 0, 0.7475, 0.5], ["B", "2b", 0, 0.2587, 0.5], ["F", "4c", -0.0763, 0.3192, 0.2341], ["F", "4c", 0.2184, 0.6313, 0.8378], ["F", "4c", 0.2159, 0.195, 0.6059]], "relaxed_in": "r²SCAN+rVV10", "starting_structure": "a calculated one from the Alexandria database"}, "ground_state": {"method": "r²SCAN+rVV10", "program": "dft", "energy_above_hull_meV_per_atom": 79, "magnetic_order": "none"}, "notes_on_the_results": {"notes": ["Without the coupling, neither edge is a threefold level that lies clear of the other bands, so no split-off energy is given.", "Spins at the valence edge: the band's two branches lie within 1 meV of each other. Near Γ they have no splitting that is linear in k, or one with a coefficient under 0.05 eV Å. The fit gives about 0.049, which is too small to be resolved here.", "Spins at the conduction edge: the band's two branches lie 37 meV apart, with their spins roughly along [1 0 1]. The edge is a valley away from the k-points at which time reversal makes them meet, so it has no linear coefficient. Of such points the band comes nearest to the edge at the zone-boundary point k = (0.5, 0.5, −0.5), 154 meV higher, near which its branches part by 2αk, with α of 0.24 eV Å roughly along [0 2 3], 0.07 roughly along [2 −1 3], and next to nothing at right angles to both.", "The remaining notes are on the crystal's structure and ground state.", "The crystal's relaxation moved far from the starting structure."]}, "run_times": {"this_property": ["r²SCAN single point, 2 runs (9 atoms): 11 s (63 k-points) and 24 s (216 k-points) on 4 vCPUs (AMD EPYC).", "r²SCAN single point with band energies, 2 runs (9 atoms, 63 k-points): 11 s (bands at 27 k-points) and 26 s (bands at 120 k-points) on 4 vCPUs (AMD EPYC).", "r²SCAN single point with band energies (9 atoms, 63 k-points, bands at 11 k-points): 14 s on 4 vCPUs (Intel Xeon).", "r²SCAN+SOC single point with band energies (9 atoms, 63 k-points, with a search for the band edges over many further k-points): 19 s on 16 vCPUs (AMD EPYC).", "Together these used 11 vCPU-minutes."]}}